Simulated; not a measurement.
{"material": "amorphous SiO₂/largely crystalline HfO₂ with an oxide layer of 75% Pr and 25% P", "family": "dipole layers between amorphous silica and largely crystalline hafnia", "design": {"dopant": "Pr", "codopant": "P", "share": 25}, "added_cations_1e14_per_cm2": {"P": 1.81, "Pr": 5.44}, "method": "Learned potentials made this structure. NEP89 quenched the two films, and PET-MAD relaxed them, and then, with every mass set to 25 u, melted the middle of the stack at 5000 K, held it at 3200 K for 4.5 ps, cooled it to 1400 K in 9 ps and then to 100 K, and relaxed it. r²SCAN in our DFT code at 500 eV (PAW, Γ point, dipole correction) then relaxed it for up to 12 steps, towards 0.12 eV/Å. Atoms tagged 0 stayed where the potentials put them, and those tagged 2 moved as one body. The undoped stacks' and crystalline oxides' values were calculated beforehand in our DFT code, with the same PAW files. A threshold shift is the vacuum step of a blank, which is the same stack with a layer of HfO₂, less this stack's. The learned potential is poor for open 4f shells, so it melted La in place of Pr, and only the DFT relaxation tells the two apart. There Pr is trivalent, with its 4f electrons held in the core, so their levels are left out of the gap. In trials with P alone, no chain of bonds joined the silica to the hafnia in 3 of 16 cells. The shift of such a cell is that of two separate faces with the oxide between them, and not of a bonded gate stack.", "check_against_measurements": "This method missed its check: for six elements, differences between mean shifts were 0.32 V off, where 0.25 was allowed and predicting no change gives 0.44. That supports a large change's direction, and not its size. The other quantities are unchecked. No measured shift was compared for P. No measured shift was compared for Pr.", "limits": "There is no silicon channel, gate metal or fixed charge, and the layer was put at the interface by hand. The potentials have no explicit long-range electrostatics. PET-MAD's energies favour large dipoles more than r²SCAN's do, so it probably exaggerates differences between layers. The slab's free faces can set its gap. The melt's height is fixed by an assumed volume for each oxide, which the added thickness mostly repeats.", "note": "This is one small glass. Its step scatters from glass to glass by 0.6 to 1.2 V, depending on the layer, so only the mean of many is a prediction. A state's shares are as our DFT code divides it among the atoms, and another division would give other shares.", "caution": "Some of these results are doubtful; see the notes after them.", "zero_of_the_shifts": "The blank only adds HfO₂ to HfO₂, which should shift nothing, yet its vacuum step lies 0.26 ± 0.05 V from that of the stack with no layer, for an unknown cause. So the zero of these shifts is unsure by about that much, and those from the blank were mostly more negative than the measured ones.", "threshold_shift_of_all_cells_V": {"mean": -0.484, "standard_error": 0.085, "cells": 127, "mean_from_the_stack_with_no_layer": -0.223}, "r2SCAN": {"vacuum_step_hafnia_less_silica_eV": -1.003, "slab_gap_eV": 4.196, "highest_filled_state_shares": {"O": 0.94, "Si": 0.0, "Hf": 0.06, "P": 0.0, "Pr": 0.0}, "lowest_empty_state_shares": {"O": 0.42, "Si": 0.01, "Hf": 0.5, "P": 0.0, "Pr": 0.07}, "threshold_shift_V": -0.567, "largest_force_left_eV_per_angstrom": 0.114, "dopants": {"P": {"effective_coordination_number": 3.93, "oxygen_bond_angstrom": 1.542, "share_of_its_oxygens_on_Si": 0.25, "share_of_its_oxygens_on_Hf": 0.38}, "Pr": {"effective_coordination_number": 5.74, "oxygen_bond_angstrom": 2.423, "share_of_its_oxygens_on_Si": 0.44, "share_of_its_oxygens_on_Hf": 0.56}}, "Si_O_Si_bridges": 42, "oxygens_on_one_Si": 12, "O_O_bonds": 0}, "structure_from_the_learned_potentials": {"cell_angstrom": [10.5, 10.5, 29.0], "elements": "O Si Si O O Si Si O O Si O O O O O O Si Si O O O O O Si O O O O O Si O O Si Si Si O O O O O Si O Si O O Si O Si O O O O O O Si Si Si O Si O Si O O O O O Si Si Si O O O O O O O Hf O O Hf Hf O Hf O Hf O O Hf O O O Hf O O Hf O Hf O O Hf O O O O Hf O O O Hf Hf O O O Hf O Hf O Hf O O O Hf O Hf O Hf O O O Hf O O Hf O O Hf O Hf O O O Hf O O O O O O P O O O P O O Pr Pr O Pr Pr O O O Pr O Pr", "tags": "0111011010010010000011001111000001011000110100110100011000110100110110001221211212112121121222211112112222122112222121112112211212111221221121221111111111111111111111", "positions_angstrom": [[3.617, 1.126, 7.162], [8.236, 8.091, 12.038], [1.181, 1.301, 15.199], [8.02, 0.975, 9.941], [2.63, 7.328, 5.336], [6.766, 5.612, 11.352], [4.732, 1.87, 10.705], [6.095, 4.151, 5.573], [1.526, 4.282, 12.705], [1.507, 3.139, 5.959], [9.418, 0.23, 5.79], [2.053, 8.169, 9.904], [2.141, 4.634, 5.72], [0.182, 6.115, 5.782], [5.816, 2.873, 9.987], [10.441, 2.784, 5.626], [6.279, 2.517, 5.763], [1.749, 6.162, 6.112], [7.219, 9.412, 6.641], [8.988, 1.961, 7.713], [2.43, 10.205, 11.645], [0.406, 2.51, 16.082], [2.459, 2.173, 5.062], [8.832, 9.543, 6.742], [7.3, 6.803, 12.37], [4.435, 8.607, 10.74], [6.735, 7.611, 15.113], [10.424, 5.215, 10.81], [9.32, 8.074, 6.346], [2.61, 7.685, 8.431], [4.846, 8.746, 6.103], [6.202, 2.205, 7.362], [6.778, 5.261, 6.563], [9.34, 6.155, 9.998], [9.443, 6.507, 6.718], [9.293, 7.551, 10.908], [7.48, 9.332, 11.38], [1.699, 2.822, 7.554], [9.465, 6.393, 8.349], [7.808, 2.2, 5.311], [10.484, 4.578, 12.346], [5.569, 6.273, 10.528], [3.26, 8.761, 5.879], [0.143, 1.246, 9.812], [5.09, 1.649, 5.046], [9.194, 1.832, 6.088], [3.368, 1.593, 9.688], [2.881, 8.766, 11.212], [9.324, 9.931, 8.241], [8.116, 1.099, 12.579], [3.969, 6.852, 8.745], [2.619, 8.9, 7.357], [6.53, 4.688, 8.063], [1.108, 1.092, 18.411], [7.342, 0.445, 11.292], [3.077, 2.262, 8.19], [6.088, 8.315, 7.009], [6.265, 6.781, 6.518], [9.154, 1.966, 13.47], [8.578, 8.554, 13.601], [3.602, 1.123, 5.532], [5.73, 0.7, 11.233], [8.343, 5.433, 6.219], [1.749, 6.509, 7.719], [6.548, 10.001, 14.296], [7.957, 5.348, 10.296], [5.746, 3.326, 8.44], [9.331, 0.925, 8.959], [5.064, 7.544, 9.7], [5.972, 8.356, 8.642], [3.092, 10.142, 5.029], [4.138, 3.494, 8.29], [6.728, 10.148, 19.774], [0.2, 7.951, 21.948], [0.249, 9.702, 23.902], [3.61, 0.458, 19.058], [1.615, 9.701, 22.427], [8.479, 2.724, 14.737], [8.267, 1.122, 17.638], [6.864, 2.694, 22.446], [7.543, 9.699, 17.912], [5.452, 0.949, 21.957], [5.398, 1.117, 19.968], [1.82, 0.089, 16.136], [9.455, 4.445, 23.538], [1.292, 2.941, 20.226], [8.308, 9.698, 23.968], [0.234, 4.631, 19.643], [1.272, 9.579, 20.192], [7.975, 4.444, 22.159], [6.647, 2.624, 20.308], [6.864, 6.195, 22.446], [3.05, 9.699, 23.962], [8.309, 6.198, 23.968], [1.614, 2.7, 22.425], [9.204, 9.265, 19.06], [2.789, 6.448, 18.524], [5.594, 3.787, 15.061], [3.973, 2.174, 17.056], [6.867, 9.696, 22.441], [8.48, 4.769, 16.672], [4.076, 2.694, 20.244], [5.494, 2.694, 23.918], [5.448, 4.444, 21.959], [1.614, 6.201, 22.427], [2.73, 7.951, 22.143], [5.702, 9.902, 16.953], [7.978, 7.946, 22.154], [9.454, 7.947, 23.537], [5.063, 4.548, 19.923], [1.382, 6.283, 20.27], [5.449, 7.94, 21.959], [8.308, 2.694, 23.971], [9.456, 0.948, 23.536], [5.494, 6.192, 23.918], [0.018, 7.941, 19.817], [0.198, 4.449, 21.946], [9.022, 2.786, 16.815], [4.203, 6.191, 16.914], [9.353, 6.216, 19.395], [0.251, 2.7, 23.903], [4.459, 4.117, 16.67], [2.876, 4.311, 15.442], [4.197, 4.448, 23.54], [5.493, 9.696, 23.909], [5.12, 7.957, 16.664], [3.382, 4.308, 18.496], [2.732, 0.948, 22.141], [3.615, 8.408, 17.944], [4.197, 7.947, 23.54], [4.073, 6.252, 19.954], [1.171, 7.926, 18.181], [2.718, 2.337, 18.804], [2.728, 4.453, 22.144], [0.25, 6.198, 23.904], [2.092, 9.797, 18.23], [0.203, 0.954, 21.946], [4.198, 0.947, 23.538], [10.463, 1.066, 13.997], [9.448, 3.325, 18.753], [7.981, 0.947, 22.151], [7.58, 5.816, 18.455], [3.051, 2.699, 23.954], [3.051, 6.201, 23.959], [6.068, 4.462, 18.078], [3.91, 2.401, 11.958], [3.937, 8.67, 14.905], [6.32, 4.492, 12.389], [3.261, 7.519, 14.067], [2.026, 7.051, 14.817], [9.799, 3.037, 12.374], [8.345, 9.309, 15.98], [7.511, 8.932, 14.752], [4.343, 6.474, 13.861], [9.728, 5.353, 13.556], [3.875, 4.218, 13.324], [4.383, 0.618, 15.275], [2.457, 1.721, 14.28], [7.416, 5.156, 14.44], [1.492, 1.672, 11.628], [6.838, 7.578, 17.831], [2.748, 7.905, 12.632], [6.766, 5.794, 20.239], [9.782, 1.098, 19.773], [1.095, 5.148, 17.908], [0.867, 5.186, 15.544]]}, "structure_after_r2SCAN": {"cell_angstrom": [10.5, 10.5, 29.0], "elements": "O Si Si O O Si Si O O Si O O O O O O Si Si O O O O O Si O O O O O Si O O Si Si Si O O O O O Si O Si O O Si O Si O O O O O O Si Si Si O Si O Si O O O O O Si Si Si O O O O O O O Hf O O Hf Hf O Hf O Hf O O Hf O O O Hf O O Hf O Hf O O Hf O O O O Hf O O O Hf Hf O O O Hf O Hf O Hf O O O Hf O Hf O Hf O O O Hf O O Hf O O Hf O Hf O O O Hf O O O O O O P O O O P O O Pr Pr O Pr Pr O O O Pr O Pr", "tags": "0111011010010010000011001111000001011000110100110100011000110100110110001221211212112121121222211112112222122112222121112112211212111221221121221111111111111111111111", "positions_angstrom": [[3.617, 1.126, 7.162], [8.267, 8.04, 11.87], [1.051, 1.209, 14.942], [7.987, 0.992, 9.836], [2.63, 7.328, 5.336], [6.829, 5.533, 11.2], [4.733, 1.777, 10.666], [6.095, 4.151, 5.573], [1.552, 4.115, 12.494], [1.507, 3.139, 5.959], [9.418, 0.23, 5.79], [2.059, 8.222, 9.869], [2.141, 4.634, 5.72], [0.182, 6.115, 5.782], [5.795, 2.827, 9.976], [10.441, 2.784, 5.626], [6.279, 2.517, 5.763], [1.749, 6.162, 6.112], [7.219, 9.412, 6.641], [8.988, 1.961, 7.713], [2.684, 10.237, 11.616], [0.317, 2.47, 15.781], [2.459, 2.173, 5.062], [8.832, 9.543, 6.742], [7.305, 6.766, 12.192], [4.466, 8.418, 10.835], [6.712, 7.543, 14.846], [10.551, 5.132, 10.632], [9.32, 8.074, 6.346], [2.61, 7.685, 8.431], [4.846, 8.746, 6.103], [6.202, 2.205, 7.362], [6.778, 5.261, 6.563], [9.423, 6.084, 9.942], [9.443, 6.507, 6.718], [9.392, 7.463, 10.852], [7.529, 9.248, 11.141], [1.699, 2.822, 7.554], [9.465, 6.393, 8.349], [7.808, 2.2, 5.311], [10.516, 4.453, 12.131], [5.65, 6.142, 10.328], [3.26, 8.761, 5.879], [0.15, 1.203, 9.807], [5.09, 1.649, 5.046], [9.194, 1.832, 6.088], [3.332, 1.613, 9.69], [2.904, 8.752, 11.179], [9.324, 9.931, 8.241], [7.993, 1.038, 12.427], [3.969, 6.852, 8.745], [2.619, 8.9, 7.357], [6.53, 4.688, 8.063], [1.055, 1.097, 18.017], [7.302, 0.351, 11.121], [3.077, 2.262, 8.19], [6.088, 8.315, 7.009], [6.265, 6.781, 6.518], [9.074, 1.918, 13.227], [8.58, 8.531, 13.41], [3.602, 1.123, 5.532], [5.688, 0.526, 11.019], [8.343, 5.433, 6.219], [1.749, 6.509, 7.719], [6.456, 9.895, 13.992], [8.076, 5.228, 10.243], [5.746, 3.326, 8.44], [9.346, 0.922, 8.944], [5.095, 7.49, 9.683], [5.972, 8.356, 8.642], [3.092, 10.142, 5.029], [4.138, 3.494, 8.29], [6.652, 10.119, 19.51], [0.107, 7.971, 21.528], [0.156, 9.722, 23.483], [3.533, 0.454, 18.662], [1.522, 9.72, 22.008], [8.411, 2.731, 14.459], [8.138, 1.134, 17.328], [6.771, 2.714, 22.027], [7.434, 9.709, 17.628], [5.36, 0.968, 21.538], [5.322, 1.118, 19.551], [1.654, -0.03, 15.831], [9.362, 4.465, 23.119], [1.236, 2.943, 19.831], [8.215, 9.718, 23.549], [0.158, 4.617, 19.278], [1.166, 9.6, 19.791], [7.882, 4.464, 21.74], [6.552, 2.644, 19.883], [6.771, 6.215, 22.026], [2.958, 9.718, 23.543], [8.216, 6.218, 23.548], [1.522, 2.72, 22.006], [9.128, 9.284, 18.699], [2.726, 6.428, 18.147], [5.601, 3.837, 14.734], [3.948, 2.146, 16.659], [6.774, 9.716, 22.022], [8.484, 4.792, 16.356], [4.0, 2.68, 19.849], [5.401, 2.714, 23.499], [5.355, 4.463, 21.54], [1.521, 6.22, 22.008], [2.637, 7.971, 21.724], [5.602, 9.945, 16.653], [7.885, 7.966, 21.735], [9.361, 7.967, 23.118], [4.998, 4.525, 19.522], [1.307, 6.283, 19.87], [5.356, 7.959, 21.54], [8.215, 2.714, 23.552], [9.363, 0.967, 23.117], [5.402, 6.212, 23.499], [-0.064, 7.936, 19.414], [0.105, 4.469, 21.527], [8.925, 2.78, 16.524], [4.183, 6.189, 16.553], [9.284, 6.212, 19.022], [0.158, 2.72, 23.484], [4.435, 4.102, 16.311], [2.897, 4.27, 15.057], [4.104, 4.468, 23.121], [5.4, 9.716, 23.49], [5.032, 7.987, 16.384], [3.334, 4.291, 18.1], [2.639, 0.968, 21.722], [3.549, 8.376, 17.663], [4.104, 7.967, 23.121], [3.998, 6.224, 19.572], [1.089, 7.913, 17.795], [2.655, 2.324, 18.399], [2.635, 4.472, 21.725], [0.157, 6.218, 23.485], [2.014, 9.778, 17.85], [0.11, 0.974, 21.527], [4.105, 0.967, 23.119], [10.343, 0.97, 13.751], [9.374, 3.289, 18.437], [7.888, 0.966, 21.732], [7.508, 5.852, 18.103], [2.958, 2.719, 23.535], [2.958, 6.221, 23.54], [6.04, 4.477, 17.691], [4.02, 2.252, 12.005], [3.812, 8.7, 14.667], [6.346, 4.433, 12.224], [3.12, 7.516, 13.895], [1.965, 7.003, 14.725], [9.784, 2.943, 12.132], [8.259, 9.314, 15.719], [7.451, 8.883, 14.501], [4.236, 6.546, 13.569], [9.755, 5.26, 13.312], [3.953, 4.301, 13.022], [4.343, 0.609, 14.852], [2.317, 1.621, 14.028], [7.445, 5.17, 14.22], [1.542, 1.63, 11.617], [6.759, 7.62, 17.527], [2.468, 7.894, 12.522], [6.686, 5.813, 19.855], [9.748, 1.066, 19.376], [1.037, 5.095, 17.545], [0.833, 5.057, 15.221]]}, "notes_on_the_results": {"known_limit": "Where our DFT code holds a lanthanide's 4f shell in the core, it uses pslibrary's PAW files with an added f projector. That projector was set by agreement with VASP, so a repeat in VASP isn't wholly independent. "}, "run_times": ["melt and quench of 2 cells with the learned potential PET-MAD, 64 runs (166 atoms): 2,110 to 5,185 s each on 4 vCPUs (AMD EPYC, Intel Xeon).", "r²SCAN relaxation in our DFT code, 127 runs (166 atoms): 153 to 1,042 s each on 16 vCPUs (AMD EPYC, Intel Xeon).", "HSE06 single point in our DFT code, 4 runs (166 atoms): 473 to 722 s each on 16 vCPUs (AMD EPYC)."]}